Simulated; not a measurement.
{"property": "core-level binding energies and their shifts (XPS)", "surface": "bare Rh(111)", "species": "W(CO)6 (hexacarbonyltungsten), after a reaction on the surface. It is split into C4O4W (bonded to the surface's Rh) and 2 × CO (bonded to the surface's Rh). Within the adsorbate 2 W–C bonds opened.", "structure_from": "r²SCAN+rVV10 in our DFT code relaxed it, after a search with a learned potential. That search was for the whole adsorbate and met this product on the way, so other products may lie lower, and the barrier to it wasn't calculated. In that functional it lies at -4.57 eV from the clean slab and the free adsorbate.", "series": ["Core levels of the products of the adsorption of the metal carbonyls on bare Rh(111), changing the metal", "Core levels of the products of the adsorption of compounds of W on bare Rh(111), changing the ligands", "Core levels of the products of the adsorption of W(CO)6 on the close-packed faces of bare metals, changing the metal"], "slab": "The slab was cut from the bulk crystal, with 4 atomic layers. The lowest 2 are held at the bulk's places. Here its cell has 64 Rh, W, 6 C and 6 O in all, on 0.99 nm², which makes 1.01 of the added species per nm².", "definition": "A binding energy is the energy that takes one electron out of that atom's core shell, with the other electrons relaxed and the nuclei held, as in the main line of an X-ray photoelectron spectrum (XPS). It counts from the Fermi level. For a shift from a gas, the clean face's work function is added. A shift is this line less the other, so that a positive one is a higher binding energy. Its initial-state part is the change in the depth of the shell's Kohn–Sham level without a hole, and its final-state part is the rest, which is negative where the hole is better screened. Satellites, multiplets and vibrations are left out.", "method": "Plane-wave PAW DFT in VASP 6.6.1, in r²SCAN, RPBE and PBEsol, all on that one structure, with a cutoff of 450 eV, real-space projectors, Gaussian smearing of 0.15 eV, a Γ-centred 3×3 mesh, and the Coulomb kernel cut off across the vacuum. The PAW files are Rh, W_sv_GW, C and O. Each energy is the difference of two self-consistent total energies, with and without the hole (ΔSCF). The hole is spherical and has no spin, and the rest of the core is frozen. The runs have no spin. The electron goes to the Fermi level. Our own classical correction, for a charge and its mirror image with the calculated dipole, takes out the repulsion of the hole's periodic images. Charges are Bader's, from critic2, and count the hole's own. They're only a rough guide to a shift, since a hole makes its atom's basin swell, and the border between two atoms of one element moves easily. So a species' gain of Bader electrons overstates what the hole draws from the slab, most of all where its atom is bonded to the surface. A bond here is a distance within about 0.4 Å of the sum of two covalent radii.", "scale": "The calculation gives only differences, so each functional is made to match one measured line of each element, which no shift depends on: W 4f7/2 at 31.4 eV from the Fermi level in tungsten (as given by the X-Ray Data Booklet); O 1s at 539.9 eV in H2O gas (as given by Ozaki et al., 2016); C 1s at 290.84 eV in CH4 gas (as given by Wang and Chong, 2025); Rh 3d5/2 at 307.2 eV from the Fermi level in rhodium (as given by the X-Ray Data Booklet).", "known_errors": "Our lab check was on faces of metals, clean and with atoms or small molecules. r²SCAN missed 19 measured shifts of the substrate's own top atoms by 0.07 eV on average, or 20% of their mean size (RPBE by 0.06 eV and PBEsol by 0.06 eV), and by 0.1 at most, and had the right sign in 15 of the 15 of 0.2 eV or more. It missed 34 binding energies by 0.20 eV on average, or 0.05% (RPBE by 0.26 eV and PBEsol by 0.27 eV), and by 0.7 at most. In a change of those from one species or surface to another it missed by 0.29 eV, or 23% of the changes' mean size. That met our own marks. It had no case like this one, with such a species on this sort of substrate, so these values' errors may be larger. A transition metal's own line in a compound is less sure: r²SCAN missed 6 measured shifts of Ti, Cr, Fe and Co between gases by 0.45 eV on average, or 18% (HSE06 by 0.30 eV). The scale of W is set in a metallic crystal, and carries over to other materials less well. On such scales r²SCAN's binding energies of gases were off from measurements by -0.1 to +0.1 eV for Sn, -1.2 to -0.3 eV for Ti, -1.1 to -0.3 eV for Cr, +0.3 to +0.4 eV for Fe and +0.2 to +0.9 eV for Co (at most 0.3%), and no other element was tested. A distance between such a line and another element's has that error too, and shifts between like compounds should be surer. On the molecules by which we chose the PAW files, r²SCAN's shifts differed on average from those of all-electron PySCF, whose whole core relaxes, by 0.07 eV for W (1%; 4 molecules; 0.03 eV in the final-state part alone), 0.03 eV for O (2%; 8 molecules; 0.05 eV in the final-state part alone) and 0.05 eV for C (1%; 10 molecules; 0.03 eV in the final-state part alone). No all-electron calculation has tested the frozen core of Rh. In tests on Al, Cu or Ru, a line moved by 0.02 eV on average and 0.07 at most with the holes twice as far apart, at the same coverage (6 holes, in PBEsol); by 0.01 eV on average and 0.02 at most with a finer k-mesh (6 holes, in PBEsol); by 0.04 eV on average and 0.14 at most with a cutoff of 600 eV and exact projectors (6 holes, in r²SCAN). At the top of a tall species the holes' distance moved one by 0.11 eV. No thicker slab of a metal was tested. No shift of a surface species from a free molecule was checked against measurements, and such a one also has the error of the face's vacuum level. The lines are for this coverage, and include the field of the species in the other cells. In three PBEsol tests outside metals, a quarter of the coverage moved a line by 0.14 to 0.37 eV, or 14 to 27% of the species' change to the vacuum level. A line also depends on its structure: bonds 0.02 Å shorter moved one molecule's Hf 4f by 0.22 eV.", "substrate": {"about": "Its own lines are of a hole in a supercell of 64 atoms of the bulk crystal, at the slab's calculated lattice. The scales' crystals have lattices of their own, so even a pure metal's line can differ a little from the one that sets its scale.", "binding_energy_eV": {"Rh 3d5/2": {"r²SCAN": 307.22, "RPBE": 307.22, "PBEsol": 307.22}}, "clean_face's_work_function_eV": {"r²SCAN": 5.14, "RPBE": 4.97, "PBEsol": 5.29}, "work_function_with_the_species_in_r²SCAN_eV": 5.83}, "lines": [{"line": "W 4f7/2", "atom": "W1", "which_is": "W in C4O4W, bonded to 4 C, and to 3 Rh of the surface", "atoms_like_it_with_itself": 1, "bond_lengths_ang": {"C": [2.01, 2.03, 2.06, 2.08], "surface Rh": [2.45, 2.64, 3.15]}, "height_over_the_clean_face's_outermost_heavy_atom_ang": 2.1, "binding_energy_eV": {"r²SCAN": 30.92, "RPBE": 30.95, "PBEsol": 30.93}, "in_r²SCAN": {"bader_charge_without_and_with_the_hole_e": [1.45, 1.04], "species'_gain_of_bader_electrons_with_the_hole": 1.12, "correction_for_the_hole's_images_already_included_eV": 0.0}}, {"line": "O 1s", "atom": "O2", "which_is": "O in C4O4W, bonded to C, and to Rh of the surface", "atoms_like_it_with_itself": 1, "bond_lengths_ang": {"C": [1.21], "surface Rh": [2.18]}, "height_over_the_clean_face's_outermost_heavy_atom_ang": 2.1, "binding_energy_eV": {"r²SCAN": 531.1, "RPBE": 531.1, "PBEsol": 531.22}, "in_r²SCAN": {"bader_charge_without_and_with_the_hole_e": [-1.11, -0.75], "species'_gain_of_bader_electrons_with_the_hole": 0.87, "correction_for_the_hole's_images_already_included_eV": 0.0}}, {"line": "C 1s", "atom": "C3", "which_is": "C in CO, bonded to O, and to 3 Rh of the surface", "atoms_like_it_with_itself": 2, "bond_lengths_ang": {"O": [1.18], "surface Rh": [2.05, 2.06, 2.08]}, "height_over_the_clean_face's_outermost_heavy_atom_ang": 1.4, "binding_energy_eV": {"r²SCAN": 285.23, "RPBE": 285.19, "PBEsol": 285.39}, "in_r²SCAN": {"bader_charge_without_and_with_the_hole_e": [0.77, 0.07], "species'_gain_of_bader_electrons_with_the_hole": 1.16, "range_of_the_like_atoms'_initial-state_shifts_from_this_one_eV": [0.0, 0.07], "correction_for_the_hole's_images_already_included_eV": 0.0}}, {"line": "C 1s", "atom": "C4", "which_is": "C in C4O4W, bonded to O and W, and to 3 Rh of the surface", "atoms_like_it_with_itself": 1, "bond_lengths_ang": {"O": [1.21], "W": [2.08], "surface Rh": [2.16, 2.39, 2.43]}, "height_over_the_clean_face's_outermost_heavy_atom_ang": 1.8, "binding_energy_eV": {"r²SCAN": 285.32, "RPBE": 285.29, "PBEsol": 285.51}, "in_r²SCAN": {"bader_charge_without_and_with_the_hole_e": [0.53, -0.15], "species'_gain_of_bader_electrons_with_the_hole": 1.07, "correction_for_the_hole's_images_already_included_eV": 0.0}}, {"line": "O 1s", "atom": "O5", "which_is": "O in CO, bonded to C", "atoms_like_it_with_itself": 2, "bond_lengths_ang": {"C": [1.18]}, "height_over_the_clean_face's_outermost_heavy_atom_ang": 2.6, "binding_energy_eV": {"r²SCAN": 530.3, "RPBE": 530.33, "PBEsol": 530.42}, "in_r²SCAN": {"bader_charge_without_and_with_the_hole_e": [-1.08, -0.72], "species'_gain_of_bader_electrons_with_the_hole": 0.93, "range_of_the_like_atoms'_initial-state_shifts_from_this_one_eV": [0.0, 0.12], "correction_for_the_hole's_images_already_included_eV": 0.0}}, {"line": "C 1s", "atom": "C6", "which_is": "C in C4O4W, bonded to O and W", "atoms_like_it_with_itself": 3, "bond_lengths_ang": {"O": [1.14], "W": [2.03]}, "height_over_the_clean_face's_outermost_heavy_atom_ang": 3.6, "binding_energy_eV": {"r²SCAN": 285.36, "RPBE": 285.22, "PBEsol": 285.43}, "in_r²SCAN": {"bader_charge_without_and_with_the_hole_e": [0.87, 0.22], "species'_gain_of_bader_electrons_with_the_hole": 0.94, "range_of_the_like_atoms'_initial-state_shifts_from_this_one_eV": [-0.06, 0.16], "correction_for_the_hole's_images_already_included_eV": 0.0}}, {"line": "O 1s", "atom": "O7", "which_is": "O in C4O4W, bonded to C", "atoms_like_it_with_itself": 3, "bond_lengths_ang": {"C": [1.14]}, "height_over_the_clean_face's_outermost_heavy_atom_ang": 4.4, "doubt": "The hole draws much of an electron from the slab, although it lies over 4 Å above the surface. That state may be weak in a spectrum, whose main line would then lie higher.", "binding_energy_eV": {"r²SCAN": 531.85, "RPBE": 531.84, "PBEsol": 531.92}, "in_r²SCAN": {"bader_charge_without_and_with_the_hole_e": [-1.1, -0.72], "species'_gain_of_bader_electrons_with_the_hole": 0.92, "range_of_the_like_atoms'_initial-state_shifts_from_this_one_eV": [-0.17, 0.11], "correction_for_the_hole's_images_already_included_eV": -0.02}}, {"line": "Rh 3d5/2", "atom": "Rh8", "which_is": "surface Rh bonded to 9 Rh, and to C and W of the species", "atoms_like_it_with_itself": 2, "bond_lengths_ang": {"Rh": "2.62 to 2.82", "species C": [2.05], "species W": [3.15]}, "height_over_the_clean_face's_outermost_heavy_atom_ang": 0.2, "binding_energy_eV": {"r²SCAN": 306.97, "RPBE": 306.97, "PBEsol": 306.96}, "shifts": [{"from": "the substrate's own line", "eV": {"r²SCAN": -0.25, "RPBE": -0.25, "PBEsol": -0.26}, "initial-state_part_in_r²SCAN_eV": -0.4, "final-state_part_in_r²SCAN_eV": 0.15}], "in_r²SCAN": {"bader_charge_without_and_with_the_hole_e": [0.03, -0.08], "range_of_the_like_atoms'_initial-state_shifts_from_this_one_eV": [0.0, 0.05], "correction_for_the_hole's_images_already_included_eV": 0.0}}, {"line": "Rh 3d5/2", "atom": "Rh9", "which_is": "surface Rh bonded to 9 Rh, and to O and C of the species", "atoms_like_it_with_itself": 1, "bond_lengths_ang": {"Rh": "2.63 to 2.73", "species O": [2.18], "species C": [2.39]}, "height_over_the_clean_face's_outermost_heavy_atom_ang": 0.0, "binding_energy_eV": {"r²SCAN": 307.11, "RPBE": 307.08, "PBEsol": 307.09}, "shifts": [{"from": "the substrate's own line", "eV": {"r²SCAN": -0.11, "RPBE": -0.14, "PBEsol": -0.13}, "initial-state_part_in_r²SCAN_eV": -0.21, "final-state_part_in_r²SCAN_eV": 0.1}], "in_r²SCAN": {"bader_charge_without_and_with_the_hole_e": [0.13, 0.0], "correction_for_the_hole's_images_already_included_eV": 0.0}}, {"line": "Rh 3d5/2", "atom": "Rh10", "which_is": "surface Rh bonded to 9 Rh, and to C of the species", "atoms_like_it_with_itself": 6, "bond_lengths_ang": {"Rh": "2.63 to 2.73", "species C": [2.08]}, "height_over_the_clean_face's_outermost_heavy_atom_ang": 0.1, "binding_energy_eV": {"r²SCAN": 306.86, "RPBE": 306.87, "PBEsol": 306.86}, "shifts": [{"from": "the substrate's own line", "eV": {"r²SCAN": -0.36, "RPBE": -0.35, "PBEsol": -0.36}, "initial-state_part_in_r²SCAN_eV": -0.49, "final-state_part_in_r²SCAN_eV": 0.13}], "in_r²SCAN": {"bader_charge_without_and_with_the_hole_e": [0.05, -0.08], "range_of_the_like_atoms'_initial-state_shifts_from_this_one_eV": [-0.03, 0.04], "correction_for_the_hole's_images_already_included_eV": 0.0}}, {"line": "Rh 3d5/2", "atom": "Rh11", "which_is": "surface Rh bonded to 9 Rh, and to W of the species", "atoms_like_it_with_itself": 1, "bond_lengths_ang": {"Rh": "2.60 to 2.83", "species W": [2.45]}, "height_over_the_clean_face's_outermost_heavy_atom_ang": 0.0, "binding_energy_eV": {"r²SCAN": 307.13, "RPBE": 307.11, "PBEsol": 307.09}, "shifts": [{"from": "the substrate's own line", "eV": {"r²SCAN": -0.09, "RPBE": -0.11, "PBEsol": -0.12}, "initial-state_part_in_r²SCAN_eV": -0.23, "final-state_part_in_r²SCAN_eV": 0.14}], "in_r²SCAN": {"bader_charge_without_and_with_the_hole_e": [-0.22, -0.32], "correction_for_the_hole's_images_already_included_eV": 0.0}}], "agreement_of_the_functionals": {"shifts_whose_sign_they_agree_on": 3, "shifts_whose_sign_they_disagree_on": 0, "other_shifts_within_0.1_eV_of_zero_in_one_or_more": 1, "their_mean_span": "0.02 eV, or 9% of the shifts' mean size"}, "clean_face's_top_atoms'_binding_energies_in_r²SCAN_eV": ["Rh bonded to 9 Rh, 0.0 Å deep: 306.79", "Rh bonded to 12 Rh, 2.2 Å deep: 307.41"], "structure": {"about": "In Å, with z along the outward normal. The atoms with lines are numbered, and the rest of the species and the slab's nearest atoms follow.", "cell_ang": [[10.714, 0.0, 0.0], [-5.357, 9.279, 0.0], [0.0, 0.0, 21.0]], "atoms": ["W1 0.00 0.00 0.00", "O2 0.52 -3.17 0.07", "C3 -3.69 1.84 -0.64", "C4 0.47 -2.01 -0.30", "O5 -3.75 1.90 0.54", "C6 1.37 -0.18 1.48", "O7 2.17 -0.29 2.29", "Rh8 -2.28 1.04 -1.90", "Rh9 0.35 -3.63 -2.06", "Rh10 -3.67 3.39 -2.02", "Rh11 0.32 1.18 -2.12", "C -0.39 1.85 0.83", "O -0.60 2.84 1.35", "C -1.60 -0.63 1.04", "O -2.53 -1.02 1.59", "C 3.03 2.64 -0.63", "O 3.00 2.64 0.55", "Rh 4.34 3.41 -2.01", "Rh -5.02 1.03 -1.99", "Rh 3.01 1.05 -1.98", "Rh 1.65 3.43 -2.00", "Rh 1.64 -1.23 -1.93", "Rh -1.06 -1.28 -2.05", "Rh -1.02 1.84 -4.25", "Rh -0.98 3.43 -2.10", "Rh 1.70 1.84 -4.24", "Rh 0.35 -5.11 -4.23", "Rh -0.98 -2.81 -4.23", "Rh 1.68 -2.79 -4.23", "Rh -3.68 1.84 -4.21", "Rh 0.34 -0.47 -4.24", "Rh -2.32 5.71 -2.08", "Rh -2.34 4.16 -4.24", "Rh -2.37 -3.54 -2.09", "Rh -3.71 -1.28 -2.09", "Rh -2.33 -0.48 -4.22"]}, "run_times": ["the ground state of a slab in VASP, in PBEsol and then RPBE and then r²SCAN (77 atoms): 3,254 s on 16 vCPUs (Intel Xeon).", "a core hole of a slab in VASP, in PBEsol and then RPBE and then r²SCAN, 11 runs (77 atoms): 1,973 to 5,869 s each on 16 vCPUs (AMD EPYC, Intel Xeon)."]}